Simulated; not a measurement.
{"formula": "Ca2HfO4", "space_group": "Pbca", "property": "large polarons", "method": {"name": "r²SCAN, by Fröhlich's model and Feynman's solution of it, from the band masses, the Born charges and the vibrations at Γ", "program": "dft", "known_error": "In our tests on six simple semiconductors and halides, the electrons' coupling lay within 20% of the value that follows from measurements in five (listed by Devreese, arXiv:cond-mat/0004497) and was half of it in CuCl (whose measured phonon we took from memory), and holes, edges of d or f bands and compounds of Pb, Bi or Po weren't tested."}, "notes": ["Spin–orbit coupling is left out. Where an edge is made of the levels of Hf, other than s levels, it can change that carrier's mass severalfold, and the other values change with the mass.", "Masses are in electron masses, at the polar phonons' energy from each band edge, and α is the Fröhlich coupling. The model leaves out short-range forces, which can trap a carrier whatever its α.", "Here k is in the reciprocal vectors of the cell that is given.", "The remaining notes are on the crystal's structure and ground state.", "The gap in r²SCAN is typically 20 to 30% too narrow, by our tests."], "caution": "The crystal's structure or ground state is in some doubt; see the notes after the results.", "values": {"electron_frohlich_coupling": 2.94, "electron_polaron_binding_meV": 216, "electron_polaron_mass_m_e": 1.9, "hole_frohlich_coupling": null, "hole_polaron_binding_meV": null, "hole_polaron_mass_m_e": null, "mean_longitudinal_polar_phonon_meV": 71}, "structure": {"cell": {"a": 5.639, "b": 5.766, "c": 11.841}, "sites": [["Ca", "8c", 0.0107, 0.0551, 0.3452], ["Hf", "4a", 0, 0, 0], ["O", "8c", 0.0955, 0.0416, 0.8321], ["O", "8c", 0.1971, 0.1989, 0.5337]], "relaxed_in": "r²SCAN", "starting_structure": "a calculated one from the Alexandria database"}, "ground_state": {"method": "r²SCAN", "program": "dft", "energy_above_hull_meV_per_atom": 37, "magnetic_order": "none"}, "notes_on_the_results": {"notes": ["ε∞ is 3.72 and ε₀ is 17.9, and 1/ε∞ − 1/ε₀, as a mean over directions, is 0.212. The longitudinal polar modes that screen most lie between 53 and 84 meV.", "Electrons, at Γ: the conductivity mass is 0.97, and α uses ⟨√m⟩² = 0.97. Summed over the polar modes, α is 2.94, and with a mean phonon of 71 meV the length √(ħ/2mω) is 7.5 Å. The polaron is bound by 216 meV, and its mass is 1.9.", "Holes, at a point near k = (0.36, 0.04, 0.28): the conductivity mass is 7.0, and α uses ⟨√m⟩² = 13. Summed over the polar modes, α is 10.65, and with a mean phonon of 70 meV the length √(ħ/2mω) is 2.1 Å. The polaron is bound by 1050 meV, and its mass is 1600. With the band's anisotropy, the coupling adds to the polaron's mass, to first order, as α = 14.46 would in a round band. By direction and band, the masses run from about 3.0 to 71 or more, so one mass stands for them only roughly. The polaron's binding and mass are unsure, since so strongly coupled a carrier may well trap itself and hop, which a large polaron's model doesn't describe. Many carriers would lie further from the edge than the band was followed, so the conductivity mass and the polaron's mass are rough. None of these numbers for the holes counts as a value, since in some directions their band turns back short of the energy at which its mass is fitted, so that the fitted masses jump from one direction to the next, and since in r²SCAN another valley at a point near k = (0, 0.48, 0.23), or a flat stretch of the band, lies within 0.05 eV of their edge, and the model leaves that out.", "Each band within 0.12 eV of an edge is calculated out to 0.4 Å⁻¹ from it, and interpolated smoothly between the calculated directions. The conductivity mass is from the carriers' mean squared speed in those bands, by Boltzmann's weights. Their kT is set to two fifths of the phonons' energy, so that a parabolic band's current would be carried at that energy.", "For the coupling and the range of masses, a band is taken as a parabola in each direction, which understates α and the polaron's mass where it flattens further out. Where it doesn't reach the phonons' energy, the parabola is fitted where it comes nearest to that, and is rough. In the coupling, a split-off band counts by its Boltzmann factor at 300 K, or is left out if it's over 0.04 eV away and flat in some direction. A polaron's mass is the conductivity mass times the factor that Feynman's whole solution gives for the ellipsoid that best fits its band.", "The remaining notes are on the crystal's structure and ground state.", "Another structure of this formula, one from the Materials Project in space group Pbam, lies 34 meV per atom below the crystal."]}, "run_times": {"this_property": ["r²SCAN DFPT Γ-point phonons, permittivity and Born charges with their ground state (28 atoms, 24 k-points, further k-points of its own for the field's response): 68 s on 16 vCPUs (AMD EPYC).", "r²SCAN single point with band energies, 2 runs (28 atoms, 24 k-points): 20 s (bands at 56 k-points) and 1.8 min (bands at 393 k-points) on 16 vCPUs (AMD EPYC).", "r²SCAN single point with band energies, 4 runs (28 atoms, 24 k-points): from 21 s (bands at 1 k-point) to 24 s (bands at 10 k-points) on 4 vCPUs (AMD EPYC), summing to 88 s.", "Together these used 58 vCPU-minutes."]}}